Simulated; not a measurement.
{"film": "amorphous In–Ga–Zn oxide (In:Ga:Zn = 1:4:1)", "defect": "an oxygen vacancy", "method": "Plane-wave PAW DFT in VASP 6.6.1, with the potentials In_d, Ga_d_GW, Zn, O and H, at 450 eV, in a periodic amorphous cell of about 72 metal atoms, made self-consistent at the one k-point (¼, ¼, ¼). Each run begins with a rough one in PBEsol, which in a charged cell gives a BRMIX warning, as it starts from neutral atoms. Every run is a single point at a structure that r²SCAN relaxed in our DFT code, in a cell that a learned potential had quenched. A defect's structure is a minimum from a search about one site. It needn't be the lowest there, nor its charge the stable one. The cell has one defect for about 100 O, and a uniform background cancels any charge. Its O are matched to the perfect film's by the least movement, which also names any vacant site, and a distance from the defect is from the nearest of that site and its H. r²SCAN and LAK are meta-GGAs, and HSE06 is a screened hybrid. A shift is a core electron's binding energy, as XPS sees it, less its element's mean in the perfect cell. An initial-state shift has no hole, and is that of the depth of r²SCAN's 1s level, for the metals too. A shift with the hole comes from the cost in total energy of taking an electron from one atom's O 1s, In 3d, Ga 2p or Zn 2p shell and out of the cell, while the valence electrons relax, without spin, and the atoms and the other core electrons are held. That cost less the 1s level's depth is set against its mean over eight O, or two atoms of that metal, drawn at random from the perfect cell, and the difference is added to the initial-state shift. A defect's cell is aligned with the perfect one on the levels of the half of the atoms that lie furthest from the defect. The atoms described are any hydroxyl's O, the nearest metal to any H on metal and, where electrons are trapped, the nearby metal or pair of metals whose spheres gain most s electrons in r²SCAN. Beside an H, those must also match the metals that hold the electrons in our DFT code. If that leaves no O or no metal, the most changed one is added, which is that within 4 Å whose 1s level the defect moves most, up or down. In, Ga and Zn count as bonded to O within 2.65, 2.35 and 2.5 Å, and to H within 2.45, 2.2 and 2.25, and H to O within 1.3.", "film's_making": "The film is modelled by 8 cubic, periodic and stoichiometric cells of 174 atoms, with no surface and no hydrogen of their own. A learned potential cooled each from a melt, at 10 K/ps from 1,900 to 700 K, at no pressure. r²SCAN relaxed the cells to zero pressure, though a cube keeps a shear stress of about 1 GPa, and aged them: it put a vacancy (neutral, and +2) or a proton at each O, or a hydride beside each metal atom, relaxed, undid that and relaxed again, and kept any form that was over 0.04 eV lower with no O–O or metal–metal bond. A wider search can still find lower ones. A sputtered or ALD film isn't made so, and its structure may differ.", "known_errors": "An initial-state shift can have the wrong sign beside a defect: in our first 450 or so defects, r²SCAN's hole added 0.4 to 1.0 eV at a hydroxyl, and took 0.3 to 1.0 eV from a metal with trapped electrons, 0.2 ± 0.1 from a hydride's metal and 0.1 ± 0.2 from an O beside a vacancy. Beside a charged defect that was alone, with no free carriers, the shifts would be roughly 0.2 eV higher for each positive charge and lower for each negative one, which can be 100% of them, and that isn't added. The few drawn atoms leave the zero of the shifts with a hole unsure by about 0.04 eV, or 8% of a shift of 0.5 eV. In five defects' cells, a cutoff of 600 eV or four k-points moved r²SCAN's shifts by at most 0.01 eV, or 2% of their mean size. Between gases, such shifts were within about 5% of those of PySCF with all electrons, though each metal had only two or three gases. No larger cell was tried, and no second code has repeated a film.", "lab_check": "Against hydroxyls' measured O 1s shifts in eight crystalline hydroxides and oxyhydroxides, r²SCAN's were 14% (0.16 eV) off on average, mostly too small, which passes our bar of 25%. LAK's and HSE06's were 12% off. In amorphous InGaZnO₄, ZnGa₂O₄ and ZnAl₂O₄, seven separations of O 1s from a metal's line, less the same in that metal's own oxide, were 92% (0.23 eV) off in r²SCAN, which misses that bar, though the sources themselves scatter by 0.1 to 0.3 eV. The shifts of metal–metal bonds in GaSe and InSe had the right sign and were 33% too small, but are too few for a test. No shift at a vacancy or a hydride was checked.", "series": "XPS shifts: oxygen vacancies in amorphous In–Ga–Zn oxide (In:Ga:Zn = 1:4:1)", "cell": {"name": "cell 1, site 78", "atoms_with_no_defect": "In12 Ga48 Zn12 O102", "side_Å": 12.91, "film's_density_g/cm³": 5.53}, "charge": "0", "metals_about_the_vacant_site_in_the_perfect_film": "InGa2", "atoms_within_4_Å_of_the_defect_or_described_below,_by_their_numbers_in_this_cell,_xyz_in_Å": "the vacant site: 0.00 0.00 0.00; In 11: -1.01 0.33 -0.26; Ga 39: 1.20 -0.93 0.31; O 83: 0.08 2.46 -0.77; O 138: -2.20 -0.99 1.26; O 101: 1.47 -2.00 -1.23; O 130: -1.64 1.88 1.24; O 72: 0.69 -1.97 1.85; O 99: 2.90 -0.17 0.66; O 142: -2.63 1.08 -1.35; Ga 17: -0.11 3.03 0.95; Ga 21: -1.13 -1.91 2.41; O 89: -0.23 -0.39 -3.33; O 143: 2.62 0.98 -1.91; Ga 28: 1.77 2.56 -1.38; Zn 65: 1.72 -0.85 -2.87; O 85: 1.38 2.69 1.96", "about_this_form": ["The film doesn't go back once this defect is undone, so its changes include a lasting rearrangement."], "atoms": [{"line": "O 1s of atom 130", "is": "the most changed O within 4 Å", "neighbours_(and_how_many_O_each_metal_has)": "Ga at 1.93 Å (4 O), Zn at 1.97 Å (4 O), In at 2.24 Å (5 O), In at 2.25 Å (4 O)", "from_the_defect_Å": 2.79, "in_the_perfect_film": "Ga at 1.84 Å (4 O), In at 2.03 Å (5 O), Zn at 2.07 Å (5 O)", "moved_from_there_Å": 0.61, "initial-state_shift_in_r²SCAN_eV": 0.49, "of_which_the_change_from_the_perfect_film_eV": 0.65, "shift_with_the_hole_eV": {"r²SCAN": 0.19, "LAK": 0.18, "HSE06": 0.2}}, {"line": "In 3d of atom 11", "is": "a metal with a share of the trapped electrons", "neighbours": "O at 2.09, 2.25, 2.34 and 2.45 Å; nearest metal Ga at 2.61 Å", "from_the_defect_Å": 1.09, "in_the_perfect_film": "O at 2.05, 2.06, 2.07, 2.21 and 2.46 Å; nearest metal Ga at 3.18 Å", "moved_from_there_Å": 1.45, "s_electrons_gained_in_r²SCAN": 0.17, "initial-state_shift_in_r²SCAN_eV": 0.5, "of_which_the_change_from_the_perfect_film_eV": 0.3, "shift_with_the_hole_eV": {"r²SCAN": 0.06, "LAK": 0.1, "HSE06": 0.02}}, {"line": "Ga 2p of atom 39", "is": "a metal with a share of the trapped electrons", "neighbours": "O at 1.89, 1.90 and 1.93 Å; nearest metal In at 2.61 Å", "from_the_defect_Å": 1.55, "in_the_perfect_film": "O at 1.84, 1.89, 1.89 and 1.89 Å; nearest metal Ga at 3.01 Å", "moved_from_there_Å": 0.3, "s_electrons_gained_in_r²SCAN": 0.1, "initial-state_shift_in_r²SCAN_eV": 0.58, "of_which_the_change_from_the_perfect_film_eV": -0.12, "shift_with_the_hole_eV": {"r²SCAN": 0.14, "LAK": 0.11, "HSE06": 0.15}}], "other_atoms_within_4_Å": {"columns": "the atom (and its neighbours), its distance from the defect in Å, its initial-state shift in r²SCAN, and the change in that from the perfect film, in eV", "rows": ["O 83 (InGa2) 2.58 -0.07 -0.32", "O 138 (InGa2) 2.72 -0.15 -0.39", "O 101 (Ga2Zn) 2.77 0.23 -0.51", "O 72 (Ga3Zn) 2.79 0.53 -0.05", "O 99 (Ga3) 2.98 0.51 -0.43", "O 142 (In2Ga) 3.15 0.17 0.05", "Ga 17 (4 O) 3.18 0.09 0.09", "Ga 21 (4 O) 3.28 0.14 -0.15", "O 89 (InGaZn) 3.36 -0.20 0.11", "O 143 (Ga3Zn, was Ga3) 3.38 -0.03 0.28", "Ga 28 (4 O) 3.40 -0.15 -0.17", "Zn 65 (6 O, was 4 O) 3.45 -0.04 -0.50", "O 85 (Ga2Zn, was InGaZn2) 3.60 0.06 -0.03"]}, "initial-state_shifts_in_r²SCAN_of_the_cell's_101_O": {"mean_change_from_the_perfect_film_of_the_10_within_4_Å_eV": -0.06, "greatest_eV": {"here": 0.87, "at_the_same_sites_in_the_perfect_film": 1.32}, "number_over_+0.8_eV": {"here": 1, "at_the_same_sites_in_the_perfect_film": 2}}, "mean_seconds_for_one_hole_on_16_vCPUs,_with_the_last_two_starting_from_r²SCAN's_orbitals": {"the start in PBEsol": 279, "r²SCAN": 430, "LAK": 430, "HSE06": 2415}, "run_times": ["r²SCAN ground state, with core levels and field gradients, in VASP, 2 runs (173 to 174 atoms): 453 to 471 s each on 16 vCPUs (AMD EPYC, Intel Xeon).", "single points with a core hole in r²SCAN, then LAK, then HSE06, in VASP, 3 runs (173 atoms): 2,478 to 4,568 s each on 16 vCPUs (AMD EPYC, Intel Xeon).", "LAK ground state, with core levels and field gradients, in VASP (173 atoms): 781 s on 16 vCPUs (Intel Xeon).", "HSE06 ground state, with core levels and field gradients, in VASP (173 atoms): 3,199 s on 16 vCPUs (Intel Xeon)."]}